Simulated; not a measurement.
{"formula": "Ca3PdZn", "space_group": "P2_1/m", "property": "electric field gradients and quadrupole couplings", "method": {"name": "r²SCAN", "program": "our DFT code", "known_error": "In our tests on 74 crystals, 83 quadrupole couplings of various elements lay typically 10% from the measured ones, and within 25% four times in five, though small ones can be far off."}, "notes": ["The gradients are for atoms at rest. Vzz is the tensor's principal value of largest size. A coupling is the size of eQVzz/h, for the isotope's tabulated quadrupole moment Q (Stone, IAEA, INDC(NDS)-0833, 2021). A site's number counts its element's sites in the structure's order.", "The gradient at Pd is what is left of large parts that cancel. In our repeats of gradients over 0.3 × 10²¹ V/m² that passed our other checks, our DFT code's and VASP's sizes differed by over a quarter at 3 of 36 sites of Pd and 12 of 55 of Pt."], "caution": "Some of these results are doubtful; see the notes after them.", "structure": {"cell": {"a": 8.139, "b": 4.167, "c": 8.609, "beta": 110.47}, "sites": [["Ca", "2e", 0.1035, 0.25, 0.2263], ["Ca", "2e", 0.3152, 0.25, 0.9328], ["Ca", "2e", 0.6256, 0.25, 0.4021], ["Pd", "2e", 0.6314, 0.25, 0.8028], ["Zn", "2e", 0.0509, 0.25, 0.5763]], "relaxed_in": "r²SCAN", "starting_structure": "a calculated one from the Alexandria database"}, "values": {"sites": {"Ca1": {"Vzz_1e21_V_per_m2": 1.98, "asymmetry": 0.11, "isotope": "43Ca", "quadrupole_coupling_size_MHz": 1.95, "highest_NQR_line_MHz": 0.417}, "Ca2": {"Vzz_1e21_V_per_m2": -1.23, "asymmetry": 0.68, "isotope": "43Ca", "quadrupole_coupling_size_MHz": 1.22, "highest_NQR_line_MHz": 0.248}, "Ca3": {"Vzz_1e21_V_per_m2": 1.9, "asymmetry": 0.36, "isotope": "43Ca", "quadrupole_coupling_size_MHz": 1.88, "highest_NQR_line_MHz": 0.397}, "Pd": {"Vzz_1e21_V_per_m2": 2.75, "asymmetry": 0.98, "isotope": "105Pd", "quadrupole_coupling_size_MHz": 43.9, "highest_NQR_line_MHz": 11.7}, "Zn": {"Vzz_1e21_V_per_m2": -2.46, "asymmetry": 0.37, "Vzz_axis": "along b", "isotope": "67Zn", "quadrupole_coupling_size_MHz": 7.25, "highest_NQR_line_MHz": 2.12}}}, "ground_state": {"method": "r²SCAN", "program": "our DFT code", "energy_above_hull_meV_per_atom": 36, "magnetic_order": "none"}, "notes_on_the_results": {"notes": ["At Ca1, Ca2, Ca3 and Pd, a coarser mesh of k-points may change the gradient by up to a quarter, or by 0.04 × 10²¹ V/m² where it is small.", "Where the asymmetry is near 1, Vzz's sign and axis say little."]}, "run_times": {"this_property": ["Our DFT code, r²SCAN single point with electric field gradients, 2 runs (10 atoms): 22 s (704 k-points) and 40 s (1,400 k-points) on 16 vCPUs (AMD EPYC)."]}}